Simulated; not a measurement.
{"formula": "VCrP2", "space_group": "Pmc2_1", "property": "magnetocrystalline anisotropy and orbital moments", "method": {"name": "r²SCAN with spin–orbit coupling, in the projected form, by second variation, summed by tetrahedra, without the spins' canting", "program": "dft", "known_error": "On 20 ferromagnetic metals in our tests, given their measured structures and orders, it had the measured easy direction for 16 and the anisotropy constant within a factor of two for 10, but another order can reverse its sign. r²SCAN has no unique form for spins that can tilt. On 60 random magnets with small cells, in the DFT code but with smearing, older PAW data and coarser k-meshes, the spin–orbit part in its multicollinear form, which we trust less, differed from the projected form's by a median of 21%, and had the other sign for 6."}, "notes": ["These values belong to the calculated collinear order, which may well not be the real one, and another order would have others.", "In the calculated order, spins are opposed in all of the Cr–Cr pairs at 2.81 Å and in none of the V–V pairs at 2.84 Å. The real crystal's pattern can be another.", "The anisotropy is for 0 K, and includes the dipolar energy. We haven't tested the orbital moments against measurements.", "An element's sites are numbered as they come in the structure.", "The remaining notes are on the crystal's structure and ground state.", "r²SCAN puts the magnetic metals Cr, Fe and Co too low in energy beside many of their compounds, so one that has been made can seem unstable, most of all where that element is among its competing phases.", "r²SCAN can give a metal moments that are too large, or that the real one lacks, and can choose the wrong order."], "caution": "The crystal's structure or ground state is in some doubt; see the notes after the results.", "structure": {"cell": {"a": 3.38, "b": 6.012, "c": 5.564}, "sites": [["V", "2a", 0, 0.0485, 0], ["Cr", "2b", 0.5, 0.4646, 0.0132], ["P", "2a", 0, 0.328, 0.3005], ["P", "2b", 0.5, 0.1721, 0.7179]], "relaxed_in": "r²SCAN", "starting_structure": "a calculated one from the Materials Project"}, "values": {"anisotropy_constant_MJ_per_m3": 0.063, "anisotropy_energy_meV_per_magnetic_atom": 0.011, "easy_axis": "c", "hard_axis": "b", "direction_is_clear_of_the_k_point_error": true, "orbital_moments_μB": {"spins along c": {"V": -0.019, "Cr": -0.01}, "spins along a": {"V": -0.014, "Cr": -0.01}}}, "ground_state": {"method": "r²SCAN", "program": "dft", "energy_above_hull_meV_per_atom": 5, "magnetic_order": "antiferromagnetic"}, "notes_on_the_results": {"notes": ["Spin–orbit coupling is added to the collinear state by second variation. In r²SCAN the spin moments within atomic spheres are V ±1.27, Cr ±2.44, P1 ±0.03, P2 ±0.07 μB. The magnetic atoms are taken to be those of V and Cr.", "The easiest direction is c. Spins along a cost 0.0111 meV per magnetic atom more, and along b, the hardest, 0.0146. The barrier between the first two is K = 0.063 MJ/m³, to within about 0.002 from the k-points and how they are summed.", "In meV per magnetic atom, the energy along a less that along c is made of +0.0349 from spin–orbit coupling in second variation with smearing, −0.0002 from removing the smearing and −0.0236 from the dipolar fields between the atoms (without a sample's shape). Half the change in each element's spin–orbit energy is V +0.0260, Cr +0.0075, P +0.0013. That splits what two elements cause together equally between them, and would add up to the first part if second order were exact.", "Orbital moments are means over a site's atoms, projected on orthogonalised (Löwdin) atomic orbitals, in second variation, and positive where parallel to the atom's spin.", "The dipolar part is summed over the spin density of the run without spin–orbit coupling. It leaves out each atom's field on itself, taking an atom to be all the points that lie nearest to it. With touching spheres as the atoms, it would be −0.0244 meV per magnetic atom, in place of −0.0236.", "In its projected form, r²SCAN sees the spin density only along the direction that is being tested, so a tilt of the spins away from that direction has no exchange field. Symmetry lets the spins cant when they lie along some of these directions. The projected form leaves out the energy of that canting, which can exceed the whole anisotropy, and reverse its sign.", "The finest k-mesh has 1,848 points. The directions' energies are summed on it by tetrahedra, which have no smearing but converge more slowly with the k-mesh. The density, the spin and orbital moments and the elements' shares have a Gaussian smearing of 0.1 eV. The PAW data and the cutoff, of 528 eV, are the defaults of the DFT code.", "The remaining notes are on the crystal's structure and ground state.", "The ground state's bands, in r²SCAN, touch or overlap only slightly, and that functional can close a real gap."]}, "run_times": {"this_property": ["r²SCAN single point (16 atoms, 231 k-points, spin-polarised): 35 s on 8 vCPUs (Intel Xeon).", "NumPy and SciPy, dipolar sum over the spin density: 7 s on 8 vCPUs (Intel Xeon).", "r²SCAN single point with force-theorem magnetic anisotropy, continued from the converged state (16 atoms, 231 k-points, 1,848-point k-mesh for the non-self-consistent bands, spin-polarised): 7.3 min on 8 vCPUs (Intel Xeon).", "Together these used 64 vCPU-minutes."]}}